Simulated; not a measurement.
{"formula": "Cs2NaCoF6", "space_group": "C2/m", "property": "phonon spectrum", "method": {"name": "harmonic phonons by finite displacements in r²SCAN+U", "program": "The DFT code for the forces and phonopy 4.13 for the interpolation, with our own scripts for the force constants and sums", "known_error": "In our tests of r²SCAN on magnetic insulators, mostly with a U, the highest optical frequency at Γ, without any longitudinal shift, was typically 1% from the measured one and at worst 35% (17 crystals), and the entropy, which lacks the spins' part, up to 22% too low (4)."}, "notes": ["The force constants are from frozen waves at 6 distinct wavevectors, on a superlattice that is at least 12 Å across.", "The LO–TO splitting is from Born charges and ε∞ found by perturbation theory with PBEsol+U, on the crystal as relaxed in PBEsol+U, with a U of 3.32 eV on Co, so the longitudinal modes and the highest frequency are less sure than the rest.", "The optical frequencies at Γ are without the shift of the longitudinal modes.", "The sums over the modes are given whether or not the crystal survives to each temperature, and leave out anharmonicity, thermal expansion and the spins' part.", "An instability between the calculated wavevectors could be missed, as could a weak one to a uniform strain.", "The Debye temperature is that of a Debye spectrum with the same mean frequency, and can lie far from the usual one, which rests on the sound waves.", "The dispersion's lines are in the reciprocal axes of the conventional cell, and run from Γ up to the wave that doubles the primitive cell. A point with * is interpolated, which is least sure for the lowest branches, and can make a real mode imaginary. At ζ = 0 the longitudinal modes have their shift for that direction.", "Wavevectors q are in the reciprocal axes of the conventional cell.", "The remaining notes are on the crystal's structure and ground state.", "In our tests on five chlorides and bromides, the gap in r²SCAN with a U was up to 1.5 eV too narrow. We have tested no fluoride, whose gap may be several eV too narrow.", "r²SCAN+U can choose the wrong magnetic order, or give one to a crystal that really has none.", "With a U, an order of the d orbitals can distort a crystal far more than it really does."], "caution": "Some of these results are doubtful; see the notes after them.", "structure": {"cell": {"a": 10.819, "b": 6.239, "c": 10.679, "beta": 109.71}, "sites": [["Cs", "4i", 0.1302, 0, 0.3828], ["Cs", "4i", 0.2811, 0, 0.848], ["Na", "4i", 0.4056, 0, 0.2111], ["Co", "2a", 0, 0, 0], ["Co", "2d", 0, 0.5, 0.5], ["F", "4i", 0.1864, 0, 0.1093], ["F", "4i", 0.3947, 0, 0.6166], ["F", "8j", 0.0361, 0.2223, 0.8929], ["F", "8j", 0.1066, 0.2843, 0.6132]], "relaxed_in": "r²SCAN+U (U = 2.3 eV on Co)", "starting_structure": "a calculated one from the Materials Project"}, "values": {"has_imaginary_modes": false, "highest_frequency_cm-1": 521, "optical_frequencies_at_gamma_cm-1": [53, 55, 56, 57, 61, 65, 69, 75, 76, 84, 90, 95, 95, 96, 101, 107, 109, 111, 128, 130, 131, 135, 163, 166, 168, 182, 197, 199, 206, 207, 210, 211, 217, 230, 231, 237, 241, 254, 257, 261, 261, 267, 276, 276, 285, 300, 310, 358, 370, 431, 435, 457, 463, 471, 498, 507, 511], "highest_longitudinal_frequency_at_gamma_cm-1": 521, "frequencies_at_zone_boundary_cm-1": {"q = (0, 0, 1/2)": [26, 28, 32, 33, 55, 56, 64, 65, 65, 66, 70, 76, 90, 91, 94, 95, 102, 106, 107, 109, 110, 116, 130, 139, 145, 163, 167, 170, 182, 190, 192, 197, 211, 212, 223, 226, 226, 229, 239, 252, 256, 259, 262, 266, 272, 276, 276, 286, 302, 321, 358, 369, 434, 435, 466, 467, 495, 505, 510, 515], "q = (1/2, 1/2, 0)": [46, 48, 53, 55, 58, 59, 60, 65, 68, 69, 75, 80, 89, 91, 94, 95, 107, 109, 111, 114, 114, 118, 133, 137, 163, 167, 171, 173, 189, 190, 191, 207, 210, 214, 218, 221, 236, 238, 245, 254, 254, 261, 269, 273, 279, 284, 288, 288, 306, 316, 364, 376, 433, 439, 449, 470, 493, 496, 501, 511], "q = (1, 0, 1/2)": [50, 52, 53, 58, 59, 59, 61, 66, 69, 70, 78, 78, 84, 91, 92, 97, 107, 109, 113, 114, 116, 124, 124, 138, 145, 164, 169, 171, 188, 188, 191, 191, 199, 211, 215, 226, 226, 228, 235, 243, 254, 260, 263, 268, 279, 281, 285, 290, 305, 306, 374, 388, 435, 456, 466, 467, 481, 482, 497, 511], "q = (1/2, 1/2, 1/2)": [51, 52, 52, 56, 56, 58, 63, 65, 67, 70, 71, 80, 84, 92, 95, 97, 104, 109, 112, 117, 118, 131, 134, 137, 154, 160, 168, 171, 188, 189, 199, 202, 208, 210, 218, 221, 235, 238, 245, 250, 265, 265, 270, 275, 282, 286, 295, 295, 297, 307, 364, 378, 430, 437, 446, 463, 490, 497, 510, 510], "q = (1, 0, 0)": [51, 52, 53, 56, 58, 61, 63, 63, 67, 70, 76, 84, 88, 91, 92, 97, 103, 107, 107, 115, 117, 119, 131, 133, 140, 160, 169, 170, 186, 189, 199, 202, 203, 212, 213, 217, 225, 227, 238, 241, 256, 262, 267, 269, 271, 278, 291, 294, 302, 308, 375, 391, 428, 450, 463, 470, 471, 497, 498, 510]}, "dispersion_cm-1": {"(ζ, 0, 0)": {"ζ = 0": [0, 0, 0, 53, 55, 56, 57, 61, 65, 69, 75, 77, 85, 90, 95, 95, 101, 102, 107, 111, 124, 128, 131, 131, 135, 163, 168, 168, 182, 197, 206, 207, 209, 210, 211, 217, 230, 231, 240, 241, 254, 257, 261, 261, 275, 276, 282, 288, 300, 311, 358, 370, 435, 455, 463, 471, 488, 498, 511, 513], "ζ = 1/2*": [32, 33, 54, 54, 59, 59, 60, 63, 68, 70, 74, 76, 85, 91, 92, 100, 105, 105, 108, 115, 118, 119, 123, 130, 141, 164, 167, 169, 186, 192, 197, 205, 210, 212, 214, 216, 227, 232, 237, 239, 258, 260, 261, 262, 274, 278, 282, 295, 301, 309, 366, 379, 435, 456, 463, 470, 477, 497, 504, 511], "ζ = 1": [51, 52, 53, 56, 58, 61, 63, 63, 67, 70, 76, 84, 88, 91, 92, 97, 103, 107, 107, 115, 117, 119, 131, 133, 140, 160, 169, 170, 186, 189, 199, 202, 203, 212, 213, 217, 225, 227, 238, 241, 256, 262, 267, 269, 271, 278, 291, 294, 302, 308, 375, 391, 428, 450, 463, 470, 471, 497, 498, 510]}, "(0, ζ, 0)": {"ζ = 0": [0, 0, 0, 53, 55, 56, 57, 61, 65, 69, 75, 77, 84, 90, 95, 96, 100, 101, 109, 111, 125, 128, 130, 131, 135, 163, 166, 170, 182, 199, 206, 207, 208, 210, 211, 217, 230, 231, 237, 241, 254, 257, 261, 267, 273, 276, 283, 285, 300, 310, 358, 370, 431, 435, 457, 471, 498, 507, 511, 521], "ζ = 1/2*": [35, 45, 52, 56, 59, 61, 64, 64, 67, 70, 74, 81, 84, 92, 99, 101, 106, 109, 111, 113, 116, 119, 132, 135, 163, 166, 170, 172, 185, 194, 196, 208, 211, 213, 218, 223, 230, 238, 249, 252, 252, 256, 265, 276, 281, 285, 290, 296, 298, 315, 362, 373, 433, 443, 450, 473, 483, 496, 506, 511], "ζ = 1": [51, 52, 53, 56, 58, 61, 63, 63, 67, 70, 76, 84, 88, 91, 92, 97, 103, 107, 107, 115, 117, 119, 131, 133, 140, 160, 169, 170, 186, 189, 199, 202, 203, 212, 213, 217, 225, 227, 238, 241, 256, 262, 267, 269, 271, 278, 291, 294, 302, 308, 375, 391, 428, 450, 463, 470, 471, 497, 498, 510]}, "(0, 0, ζ)": {"ζ = 0": [0, 0, 0, 53, 55, 56, 57, 61, 66, 69, 75, 77, 90, 95, 95, 96, 101, 103, 107, 109, 111, 128, 131, 131, 135, 163, 167, 168, 182, 197, 199, 206, 207, 211, 214, 217, 230, 231, 241, 254, 257, 261, 261, 264, 270, 275, 278, 286, 300, 321, 358, 370, 431, 439, 463, 471, 498, 501, 511, 512], "ζ = 1/4*": [13, 17, 32, 41, 46, 61, 62, 63, 65, 70, 72, 76, 90, 92, 95, 96, 102, 104, 107, 109, 111, 124, 129, 137, 137, 163, 167, 169, 182, 193, 195, 202, 209, 213, 216, 222, 229, 231, 240, 253, 256, 260, 262, 265, 271, 276, 277, 286, 301, 321, 358, 370, 432, 438, 464, 470, 496, 503, 510, 513], "ζ = 1/2": [26, 28, 32, 33, 55, 56, 64, 65, 65, 66, 70, 76, 90, 91, 94, 95, 102, 106, 107, 109, 110, 116, 130, 139, 145, 163, 167, 170, 182, 190, 192, 197, 211, 212, 223, 226, 226, 229, 239, 252, 256, 259, 262, 266, 272, 276, 276, 286, 302, 321, 358, 369, 434, 435, 466, 467, 495, 505, 510, 515]}}, "density_of_states": {"bin_width_cm-1": 40, "percent_of_modes": [1, 18, 16, 5, 10, 12, 11, 8, 0, 3, 2, 5, 6]}, "mean_frequency_cm-1": 210, "mean_frequency_by_element_cm-1": {"Cs": 67, "Na": 207, "Co": 278, "F": 247}, "debye_temperature_of_the_mean_frequency_K": 403, "widest_gap_cm-1": 37, "branch_groups": [{"branches": 28, "range_cm-1": [0, 173], "kinetic_energy_percent": {"F": 46, "Cs": 43}}, {"branches": 22, "range_cm-1": [182, 321], "kinetic_energy_percent": {"F": 70, "Na": 22}}, {"branches": 2, "range_cm-1": [358, 391], "kinetic_energy_percent": {"F": 98}}, {"branches": 8, "range_cm-1": [428, 521], "kinetic_energy_percent": {"F": 73, "Co": 27}}], "zero_point_energy_meV_per_atom": 39.1, "vibrational_free_energy_meV_per_atom": {"50 K": 38, "100 K": 34, "200 K": 16, "298 K": -12, "600 K": -139, "1000 K": -367}, "vibrational_entropy_J_per_K_mol_atoms": {"50 K": 4.2, "100 K": 11.3, "200 K": 23.2, "298 K": 31.7, "600 K": 48.1, "1000 K": 60.6}, "isochoric_heat_capacity_J_per_K_mol_atoms": {"50 K": 7.1, "100 K": 13.7, "200 K": 20.1, "298 K": 22.4, "600 K": 24.2, "1000 K": 24.7}, "isochoric_specific_heat_at_298_K_J_per_g_K": 0.484, "mean_on_site_force_constant_N_per_m": {"Cs": 40, "Na": 63, "Co": 355, "F": 86}, "rms_displacement_along_one_axis_at_298_K_Å": {"Cs": 0.128, "Na": 0.118, "Co": 0.097, "F": 0.135}, "rms_displacement_along_one_axis_at_0_K_Å": {"Cs": 0.046, "Na": 0.064, "Co": 0.042, "F": 0.07}, "rms_displacement_by_axis_at_298_K_Å": {"Cs": {"a": 0.123, "b": 0.125, "c": 0.135}, "Na": {"a": 0.117, "b": 0.127, "c": 0.112}, "Co": {"a": 0.097, "b": 0.098, "c": 0.097}, "F": {"a": 0.132, "b": 0.136, "c": 0.136}}}, "ground_state": {"method": "r²SCAN+U", "program": "dft", "energy_above_hull_meV_per_atom": 0, "magnetic_order": "ferromagnetic", "kind_of_order_is_decided_in_this_method": false}, "notes_on_the_results": {"notes": ["The zone's boundary is listed only where a wave doubles the cell. The softest mode there has 66% of its kinetic energy on Cs and 22% on F, and moves the atoms mostly along b.", "The forces are those of its calculated ferromagnetic order at 0 K.", "Its d or f orbitals are ordered, and how its modes split depends on which of their states the search found.", "The remaining notes are on the crystal's structure and ground state.", "The crystal's structure is within 0.1 Å of space group R-3m.", "The crystal's relaxation began in space group R-3m with 20 atoms in the primitive cell, and didn't keep that symmetry.", "The magnetic order is undecided, since the lowest states are too close to rank with confidence."]}, "run_times": {"this_property": ["r²SCAN+U single point, 161 runs (spin-polarised): from 30 s (20 atoms, 120 k-points) to 3.5 min (40 atoms, 60 k-points) on 16 vCPUs (AMD EPYC), summing to 5.7 h.", "PBEsol+U single point, 4 runs (20 atoms, spin-polarised): from 12 s (18 k-points, light settings) to 26 s (30 k-points) on 4 vCPUs (AMD EPYC), summing to 78 s.", "PBEsol+U search for the lowest filling of the orbitals, 2 runs (20 atoms, 15 k-points, spin-polarised, light settings): 7 to 81 s each on 4 vCPUs (AMD EPYC).", "PBEsol+U relaxation, 2 runs (20 atoms, spin-polarised): 22 s (30 k-points, 7 steps) and 22 s (108 k-points, 2 steps) on 16 vCPUs (AMD EPYC).", "PBEsol+U single point with band energies, 2 runs (20 atoms, 108 k-points, spin-polarised): 18 s (bands at 26 k-points) and 32 s (bands at 78 k-points) on 16 vCPUs (AMD EPYC).", "PBEsol+U DFPT permittivity and Born charges with their ground state (20 atoms, 64 k-points, further k-points of its own for the field's response, spin-polarised): 4.2 min on 16 vCPUs (AMD EPYC).", "phonopy, phonon spectrum and thermal properties from given force constants (20 atoms): 10 s on 4 vCPUs (AMD EPYC).", "phonopy, phonon density of states from given force constants (20 atoms): 5 s on 4 vCPUs (AMD EPYC).", "phonopy, phonon dispersion from given force constants (20 atoms): 2 s on 4 vCPUs (AMD EPYC).", "Together these used 93 vCPU-hours."]}}